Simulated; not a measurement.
{"material": "amorphous La oxynitride with 21% N", "nominal_atomic_percent": {"La": 42.42, "N": 12.09, "O": 45.49}, "how_its_cells_were_made": "The learned potential PET-MAD-S 1.6 cooled 6 melts of about 99 atoms (starting temperature 3800 to 4100 K) at 85 to 270 K/ps, with its pressure corrected to DFT's, to 45% of their starting temperature, and then to 300 K in a few ps. VASP, in r²SCAN+rVV10 without spin, then relaxed each glass's atoms and volume at 0 K. Springs kept the hot anions from pairing. So fast a quench leaves more disorder than a real glass has, and the composition may really crystallise or unmix.", "remarks": ["Some of these results are doubtful; see the notes after them."], "cell": "Number 2 of 5. One cell's values scatter about the glass's.", "atoms_in_the_cell": {"La": 42, "N": 12, "O": 45}, "structure": {"method": "A learned potential's quench, last relaxed in r²SCAN+rVV10 by our DFT code.", "cubic_cell_side_angstrom": 12.243, "positions_angstrom": {"La": [[5.19, 3.89, 2.56], [8.69, 2.78, 0.27], [12.22, 9.0, 3.89], [4.61, 6.93, 8.16], [1.16, 6.35, 1.96], [5.36, 3.48, 7.33], [2.73, 3.55, 11.1], [1.64, 9.22, 7.79], [8.09, 2.79, 4.29], [6.55, 12.08, 1.5], [8.92, 6.96, 11.23], [9.04, 11.57, 10.63], [1.91, 4.95, 7.96], [8.65, 4.31, 8.38], [8.42, 8.48, 8.1], [10.16, 0.04, 3.13], [11.68, 1.69, 9.38], [5.97, 9.44, 11.03], [11.1, 11.33, 6.54], [6.47, 7.13, 1.65], [9.86, 5.55, 2.76], [2.84, 11.28, 10.83], [11.27, 2.78, 5.82], [7.23, 5.91, 5.27], [5.1, 0.92, 4.75], [1.89, 0.23, 3.86], [7.89, 9.67, 4.71], [3.65, 1.2, 1.11], [12.0, 2.63, 1.65], [5.7, 1.07, 10.18], [7.94, 0.43, 7.28], [10.98, 6.43, 6.03], [1.9, 7.61, 10.97], [2.4, 3.89, 4.72], [6.0, 4.71, 10.8], [2.66, 0.94, 7.64], [3.8, 9.8, 1.67], [11.49, 4.69, 11.06], [5.04, 10.59, 7.28], [8.97, 9.48, 1.41], [3.76, 7.42, 4.65], [0.14, 10.31, 0.2]], "N": [[11.75, 6.69, 3.78], [3.19, 12.1, 5.62], [6.56, 9.44, 1.19], [9.72, 2.36, 2.46], [4.93, 3.25, 0.13], [9.5, 4.77, 5.2], [8.7, 7.16, 1.36], [2.06, 7.23, 8.67], [4.14, 4.76, 9.35], [10.87, 2.57, 11.56], [4.92, 11.71, 11.88], [3.65, 8.96, 11.7]], "O": [[5.64, 3.57, 4.94], [6.62, 6.99, 11.4], [0.23, 0.95, 7.21], [1.73, 2.2, 0.58], [6.13, 8.76, 8.5], [8.61, 7.66, 5.92], [5.24, 1.01, 7.62], [0.6, 2.35, 4.02], [12.05, 9.0, 6.24], [10.04, 0.07, 8.71], [7.31, 4.95, 2.94], [1.49, 5.48, 11.92], [2.0, 11.35, 1.18], [3.02, 3.04, 6.76], [6.41, 1.85, 2.77], [7.72, 0.82, 11.82], [0.87, 9.82, 10.27], [12.1, 11.43, 4.28], [3.71, 5.76, 6.25], [7.73, 2.64, 6.67], [7.06, 11.55, 9.3], [6.06, 7.71, 4.1], [3.47, 2.23, 3.35], [8.95, 10.37, 6.76], [8.79, 4.68, 10.99], [9.62, 6.59, 8.82], [8.64, 9.28, 10.74], [3.23, 5.49, 3.13], [8.13, 11.34, 2.97], [6.55, 11.42, 5.65], [3.18, 10.93, 8.59], [0.44, 4.66, 6.13], [4.45, 11.82, 2.78], [3.72, 8.74, 6.62], [10.01, 9.61, 3.52], [10.36, 11.29, 0.6], [3.16, 1.3, 10.11], [0.81, 3.66, 9.65], [6.86, 3.03, 9.42], [9.74, 0.77, 5.4], [10.62, 3.2, 8.12], [11.52, 4.85, 1.25], [2.3, 8.45, 3.09], [0.22, 8.19, 0.74], [6.69, 5.62, 7.56]]}}, "density": {"method": "The volume that VASP's r²SCAN+rVV10 gave after the learned potential's quench.", "known_error": "It was 4% from the measured density (root mean square) in 45 oxide glasses and dense films.", "g_per_cm3": 6.08}, "thermal_conductivity": {"method": "Calculated by the harmonic theory of Allen and Feldman, in r²SCAN+rVV10 without spin, by our plane-wave PAW DFT code. That relaxed the cell's atoms again at its volume, to 0.003 eV/Å, and found its force constants by perturbation theory, at 500 eV and Γ. They were interpolated to 4×4×4 wavevectors, with the long-ranged forces of the Born charges. A mode's diffusivity sums its couplings to the others by the heat flux, and we gave that sum's delta function a Gaussian's standard deviation of 0.74 meV, which is four spacings of the lower half of the modes. The modes have Bose–Einstein statistics, and the structure is frozen at every temperature. Anharmonicity, the long free paths of sound waves, any electrons' heat and a film's interfaces are left out.", "known_error": "It usually reads low, and it failed its check on films. For about 55 bulk oxide glasses at room temperature, it gave a median 0.8 of the measured value, and 0.65 to 1.1 for eight in ten. About a quarter of those were measured as diffusivities, which we multiplied by our own heat capacities. For 19 oxide and nitride films the median was 0.8 too, but that range was 0.5 to 1.6, and it predicted the changes between one laboratory's films no better than assuming none. In–Zn and In–Ga–Zn oxides read 0.45 to 0.75, and no oxide of Hf or Zr could be checked. Other temperatures are nearly unchecked, and the cold values can be much lower still, as Si₃N₄'s was at 100 K.", "at_300_k_w_per_m_k": 0.667, "along_x_y_and_z_at_300_k_w_per_m_k": [0.646, 0.665, 0.689], "by_temperature_w_per_m_k": {"100 K": 0.42, "150 K": 0.531, "200 K": 0.598, "250 K": 0.64, "300 K": 0.667, "400 K": 0.697, "500 K": 0.713, "600 K": 0.722}}, "dielectric_response": {"method": "Perturbation theory in r²SCAN+rVV10 by our DFT code, on a shifted 2×2×2 mesh, with the ions' part from the harmonic modes at Γ. One soft mode can dominate that part in a cell.", "known_error": "These weren't themselves checked against measurements. In 356 oxide cells both constants were a median 2% above those of a method in VASP, whose static constant erred by about 25% against measured oxides. That one was 1.6 to 1.8 times too high for five of nine films with much La or Zr, and only 0.4 to 0.6 of the four highest measured constants, those of Nb₂O₅, SrTa₂O₆, LaLuO₃ and a bismuth borate.", "electronic_dielectric_constant": 5.01, "static_dielectric_constant": 27.6, "mean_born_charges_e": {"La": 3.95, "N": -3.43, "O": -2.77}}, "notes_on_the_results": {"remarks": ["2 of the 6 melts showed Bragg peaks at first, and ended amorphous only when cooled again, faster.", "1 of the 6 melts ended with crystallites or stacked layers, and is left out."]}, "run_times": ["r²SCAN+rVV10 relaxation, perturbation theory with a field and Allen–Feldman sums in our DFT code (99 atoms): 726 s on 16 vCPUs (AMD EPYC)."]}